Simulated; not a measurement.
{"material": "β-Al₀.₂₅Ga₁.₇₅O₃/β-Al₀.₇₅Ga₁.₂₅O₃ on β-Al₀.₂₅Ga₁.₇₅O₃(−201)", "family": "junctions of β-Ga₂O₃'s alloys", "design": {"substrate": "beta-Al0.25Ga1.75O3", "face": "-201", "first": "beta-Al0.25Ga1.75O3", "second": "beta-Al0.75Ga1.25O3"}, "junction": "β-Al₀.₂₅Ga₁.₇₅O₃/β-Al₀.₇₅Ga₁.₂₅O₃ on β-Al₀.₂₅Ga₁.₇₅O₃(−201)", "structure": "β-gallia", "substrate": "β-Al₀.₂₅Ga₁.₇₅O₃", "face": "(−201)", "method": {"program": "dft", "version": "0.2.0 for most permittivities and relaxations of superlattices", "settings": "PAW at 520 eV. Each layer is relaxed in r²SCAN as a strained bulk crystal. Its band edges are those of a dielectric-dependent hybrid, which is PBE0 with its share of exact exchange set once to the inverse of the layer's electronic permittivity in r²SCAN. r²SCAN adds the shifts from a finer k-mesh and from spin–orbit coupling. The potentials at the atoms of an r²SCAN superlattice line up the two layers, whose middles are held while the interfaces relax, and the barriers are the mean of its two interfaces'."}, "check_against_measurements": {"summary": "The barrier for electrons was compared with 10 measured junctions of β-(Al,Ga)₂O₃ on β-Ga₂O₃ (Bhuiyan et al., 2020, 2021 and 2023; Wakabayashi et al., 2018), each a valence offset from photoemission plus measured gaps, with up to 52% Al, which was rounded to eighths. Its mean error was 0.07 eV in a value and 0.12 eV in a change between two junctions, but nine of the ten come from one laboratory and are uncertain by 0.15 to 0.2 eV, and four are on (100), which isn't offered here since its calculated value depends by up to 0.2 eV on where the alloy's cell is cut. The barrier for holes, on which the type of alignment rests, failed its check, and the face's effect, alloys with In or more Al, other substrates and the gaps are unchecked.", "properties": {"barrier for electrons": {"bar": "met", "least_change_taken_as_resolved": "0.2 eV"}}, "failed": {"barrier for holes": "an error in a change of 0.133 eV, against a bar of 0.06 and 0.125 for predicting no change"}}, "warnings": "An alloy is one small ordered cell, the interfaces are undoped, and the atoms don't vibrate. Whether a layer could be grown, or would relax its strain, separate or take another structure, is untested.", "definitions": "The barrier for electrons is the second layer's conduction edge less the first's, and that for holes is the first's valence edge less the second's. Of the four methods, the last is the result, and the only one that the check against measurements speaks of. The substrate only sets the lattice in the plane. Strain is positive under tension, against a lattice that in an alloy is interpolated linearly between calculated ones.", "barriers_from_the_first_layer_into_the_second_eV": {"r²SCAN": {"electrons": 0.368, "holes": -0.017}, "HSE06": {"electrons": 0.344, "holes": -0.006}, "dielectric-dependent hybrid": {"electrons": 0.407, "holes": 0.104}, "that hybrid with spin–orbit coupling": {"electrons": 0.407, "holes": 0.104}}, "calculated_alignment": "straddling (type I)", "layers": [{"material": "β-Al₀.₂₅Ga₁.₇₅O₃", "is_an_ordered_model_of_an_alloy": true, "strains_along_the_cell_vectors_in_the_plane_percent": [0.0, 0.0], "principal_strains_in_the_plane_percent": [0.0, 0.0], "strain_along_the_growth_percent": -0.02, "mean_bonds_A": {"Al–O": 1.944, "Ga–O": 1.994, "Ga–O in tetrahedra": 1.844}, "electronic_permittivity_r2scan": 3.66, "share_of_exact_exchange": 0.273, "orbitals_of_the_edges_r2scan": {"valence": {"O 2p": 0.985, "Ga 4p": 0.006, "Ga 3d": 0.006}, "conduction": {"O 2s": 0.314, "O 2p": 0.026, "Al 3s": 0.04, "Ga 4s": 0.607, "Ga 4p": 0.013}}, "gap_eV": {"r²SCAN": 3.2, "HSE06": 4.341, "dielectric-dependent hybrid": 5.305, "that hybrid with spin–orbit coupling": 5.306}, "structure_before_relaxing_A": {"symbols": ["O", "O", "O", "O", "O", "O", "O", "O", "O", "O", "O", "O", "Al", "Ga", "Ga", "Ga", "Ga", "Ga", "Ga", "Ga"], "cell": [[14.667511, 0.0, 0.0], [0.0, 3.023, 0.0], [3.412467, 0.0, 4.671327]], "positions": [[3.277985, 0.0, 1.013678], [10.61174, 1.5115, 1.013678], [12.998115, 0.0, 1.027692], [5.664359, 1.5115, 1.027692], [8.179389, 0.0, 1.237902], [15.513145, 1.5115, 1.237902], [9.900589, 0.0, 3.433425], [2.566833, 1.5115, 3.433425], [5.081864, 0.0, 3.643635], [12.415619, 1.5115, 3.643635], [14.801993, 0.0, 3.657649], [7.468238, 1.5115, 3.657649], [5.007429, 0.0, 0.028028], [12.341184, 1.5115, 0.028028], [13.07255, 0.0, 4.643299], [5.738794, 1.5115, 4.643299], [14.661235, 0.0, 1.798461], [7.327479, 1.5115, 1.798461], [3.418743, 0.0, 2.872866], [10.752499, 1.5115, 2.872866]]}, "structure_after_relaxing_A": {"symbols": ["O", "O", "O", "O", "O", "O", "O", "O", "O", "O", "O", "O", "Al", "Ga", "Ga", "Ga", "Ga", "Ga", "Ga", "Ga"], "cell": [[14.667511, 0.0, 0.0], [0.0, 3.023, 0.0], [3.418365, 0.0, 4.670332]], "positions": [[3.348426, 0.0, 0.992614], [10.602073, 1.5115, 1.027142], [13.016081, 0.0, 1.026206], [5.652694, 1.5115, 0.965812], [8.155614, -0.0, 1.240711], [15.542007, 1.5115, 1.22541], [9.848646, -0.0, 3.478778], [2.58586, 1.5115, 3.43336], [5.116913, 0.0, 3.625175], [12.385878, 1.5115, 3.645268], [14.798627, 0.0, 3.661733], [7.510431, 1.5115, 3.672366], [5.010356, -0.0, 0.008411], [12.346613, 1.5115, 0.019455], [13.047528, -0.0, 4.664963], [5.772477, 1.5115, 4.653606], [14.671639, 0.0, 1.803417], [7.281745, 1.5115, 1.811604], [3.452459, 0.0, 2.855527], [10.712692, 1.5115, 2.891764]]}}, {"material": "β-Al₀.₇₅Ga₁.₂₅O₃", "is_an_ordered_model_of_an_alloy": true, "strains_along_the_cell_vectors_in_the_plane_percent": [0.94, 1.07], "principal_strains_in_the_plane_percent": [0.94, 1.07], "strain_along_the_growth_percent": -0.78, "mean_bonds_A": {"Al–O": 1.947, "Ga–O": 1.998, "Ga–O in tetrahedra": 1.848}, "electronic_permittivity_r2scan": 3.47, "share_of_exact_exchange": 0.289, "orbitals_of_the_edges_r2scan": {"valence": {"O 2p": 0.984, "Ga 3d": 0.01}, "conduction": {"O 2s": 0.307, "O 2p": 0.051, "Al 3s": 0.136, "Ga 4s": 0.497, "Ga 4p": 0.008}}, "gap_eV": {"r²SCAN": 3.55, "HSE06": 4.679, "dielectric-dependent hybrid": 5.817, "that hybrid with spin–orbit coupling": 5.817}, "structure_before_relaxing_A": {"symbols": ["O", "O", "O", "O", "O", "O", "O", "O", "O", "O", "O", "O", "Al", "Al", "Al", "Ga", "Ga", "Ga", "Ga", "Ga"], "cell": [[14.667511, 0.0, 0.0], [0.0, 3.023, 0.0], [3.365011, 0.0, 4.605202]], "positions": [[3.267687, 0.0, 0.999329], [10.601443, 1.5115, 0.999329], [12.987674, 0.0, 1.013145], [5.653919, 1.5115, 1.013145], [8.166814, 0.0, 1.220379], [15.500569, 1.5115, 1.220379], [9.865709, 0.0, 3.384824], [2.531953, 1.5115, 3.384824], [5.044848, 0.0, 3.592058], [12.378604, 1.5115, 3.592058], [14.764835, 0.0, 3.605873], [7.43108, 1.5115, 3.605873], [5.007144, 0.0, 0.027631], [12.3409, 1.5115, 0.027631], [13.025378, 0.0, 4.577571], [5.691623, 1.5115, 4.577571], [14.642965, 0.0, 1.773003], [7.309209, 1.5115, 1.773003], [3.389558, 0.0, 2.832199], [10.723313, 1.5115, 2.832199]]}, "structure_after_relaxing_A": {"symbols": ["O", "O", "O", "O", "O", "O", "O", "O", "O", "O", "O", "O", "Al", "Al", "Al", "Ga", "Ga", "Ga", "Ga", "Ga"], "cell": [[14.667511, 0.0, 0.0], [0.0, 3.023, 0.0], [3.429811, 0.0, 4.596827]], "positions": [[3.347601, -0.0, 0.991423], [10.632115, 1.5115, 0.97944], [12.961628, 0.0, 0.961731], [5.696074, 1.5115, 0.949573], [8.246732, -0.0, 1.173102], [15.502372, 1.5115, 1.213389], [9.895882, 0.0, 3.41426], [2.504552, 1.5115, 3.422813], [5.081046, -0.0, 3.57929], [12.450302, 1.5115, 3.633553], [14.778926, 0.0, 3.632994], [7.526791, 1.5115, 3.603561], [5.028782, -0.0, 0.011759], [12.298306, 1.5115, 0.017785], [13.108822, 0.0, 4.589308], [5.770012, 1.5115, 4.580142], [14.610329, 0.0, 1.768744], [7.355669, 1.5115, 1.738221], [3.393402, -0.0, 2.85734], [10.78388, 1.5115, 2.849846]]}}], "superlattice": {"thicknesses_A": {"β-Al₀.₂₅Ga₁.₇₅O₃": 14.0, "β-Al₀.₇₅Ga₁.₂₅O₃": 13.8}, "atoms_held": [1, 4, 7, 10, 13, 16, 19, 22, 25, 28, 31, 34, 37, 40, 43, 46, 49, 52, 55, 58, 61, 64, 67, 70, 73, 76, 79, 82, 85, 88, 91, 94, 97, 100, 103, 106, 109, 112, 115, 118], "structure_before_relaxing_A": {"symbols": ["O", "O", "O", "O", "O", "O", "O", "O", "O", "O", "O", "O", "O", "O", "O", "O", "O", "O", "O", "O", "O", "O", "O", "O", "O", "O", "O", "O", "O", "O", "O", "O", "O", "O", "O", "O", "Al", "Al", "Al", "Ga", "Ga", "Ga", "Ga", "Ga", "Ga", "Ga", "Ga", "Ga", "Ga", "Ga", "Ga", "Ga", "Ga", "Ga", "Ga", "Ga", "Ga", "Ga", "Ga", "Ga", "O", "O", "O", "O", "O", "O", "O", "O", "O", "O", "O", "O", "O", "O", "O", "O", "O", "O", "O", "O", "O", "O", "O", "O", "O", "O", "O", "O", "O", "O", "O", "O", "O", "O", "O", "O", "Al", "Al", "Al", "Al", "Al", "Al", "Al", "Al", "Al", "Ga", "Ga", "Ga", "Ga", "Ga", "Ga", "Ga", "Ga", "Ga", "Ga", "Ga", "Ga", "Ga", "Ga", "Ga"], "cell": [[14.667511, 0.0, 0.0], [0.0, 3.023, 0.0], [5.877017, 0.0, 27.801477]], "positions": [[3.348426, 0.0, 0.992614], [6.766791, 0.0, 5.662946], [10.185156, 0.0, 10.333278], [10.602073, 1.5115, 1.027142], [14.020438, 1.5115, 5.697474], [2.771292, 1.5115, 10.367806], [13.016081, 0.0, 1.026206], [1.766935, 0.0, 5.696538], [5.1853, 0.0, 10.36687], [5.652694, 1.5115, 0.965812], [9.071059, 1.5115, 5.636144], [12.489424, 1.5115, 10.306476], [8.155614, 0.0, 1.240711], [11.573979, 0.0, 5.911043], [14.992344, 0.0, 10.581375], [0.874496, 1.5115, 1.22541], [4.292861, 1.5115, 5.895742], [7.711226, 1.5115, 10.566074], [9.848646, 0.0, 3.478778], [13.267011, 0.0, 8.14911], [16.685376, 0.0, 12.819442], [2.58586, 1.5115, 3.43336], [6.004225, 1.5115, 8.103692], [9.42259, 1.5115, 12.774024], [5.116913, 0.0, 3.625175], [8.535278, 0.0, 8.295507], [11.953643, 0.0, 12.965839], [12.385878, 1.5115, 3.645268], [15.804243, 1.5115, 8.3156], [4.555097, 1.5115, 12.985932], [14.798627, 0.0, 3.661733], [3.549481, 0.0, 8.332065], [6.967846, 0.0, 13.002397], [7.510431, 1.5115, 3.672366], [10.928796, 1.5115, 8.342698], [14.347161, 1.5115, 13.01303], [5.010356, 0.0, 0.008411], [8.428721, 0.0, 4.678743], [11.847086, 0.0, 9.349075], [12.346613, 1.5115, 0.019455], [1.097467, 1.5115, 4.689787], [4.515832, 1.5115, 9.360119], [13.047528, 0.0, 4.664963], [16.465893, 0.0, 9.335295], [5.216747, 0.0, 14.005627], [5.772477, 1.5115, 4.653606], [9.190842, 1.5115, 9.323938], [12.609207, 1.5115, 13.99427], [14.671639, 0.0, 1.803417], [3.422493, 0.0, 6.473749], [6.840858, 0.0, 11.144081], [7.281745, 1.5115, 1.811604], [10.70011, 1.5115, 6.481936], [14.118475, 1.5115, 11.152268], [3.452459, 0.0, 2.855527], [6.870824, 0.0, 7.525859], [10.289189, 0.0, 12.196191], [10.712692, 1.5115, 2.891764], [14.131057, 1.5115, 7.562096], [2.881911, 1.5115, 12.232428], [13.602696, 0.0, 15.002419], [17.032507, 0.0, 19.599246], [5.794807, 0.0, 24.196073], [6.219699, 1.5115, 14.990436], [9.64951, 1.5115, 19.587263], [13.079321, 1.5115, 24.18409], [8.549212, 0.0, 14.972727], [11.979023, 0.0, 19.569554], [15.408834, 0.0, 24.166381], [15.951169, 1.5115, 14.960569], [4.713469, 1.5115, 19.557396], [8.14328, 1.5115, 24.154223], [3.834316, 0.0, 15.184098], [7.264127, 0.0, 19.780925], [10.693938, 0.0, 24.377752], [11.089956, 1.5115, 15.224385], [14.519767, 1.5115, 19.821212], [17.949578, 1.5115, 24.418039], [5.483466, 0.0, 17.425256], [8.913277, 0.0, 22.022083], [12.343088, 0.0, 26.61891], [12.759647, 1.5115, 17.433809], [16.189458, 1.5115, 22.030636], [19.619269, 1.5115, 26.627463], [15.336141, 0.0, 17.590286], [18.765952, 0.0, 22.187113], [7.528252, 0.0, 26.78394], [8.037886, 1.5115, 17.644549], [11.467697, 1.5115, 22.241376], [14.897508, 1.5115, 26.838203], [10.36651, 0.0, 17.64399], [13.796321, 0.0, 22.240817], [17.226132, 0.0, 26.837644], [17.781886, 1.5115, 17.614557], [6.544186, 1.5115, 22.211384], [9.973997, 1.5115, 26.808211], [15.283877, 0.0, 14.022755], [4.046177, 0.0, 18.619582], [7.475988, 0.0, 23.216409], [7.88589, 1.5115, 14.028781], [11.315701, 1.5115, 18.625608], [14.745512, 1.5115, 23.222435], [8.696406, 0.0, 18.600304], [12.126217, 0.0, 23.197131], [15.556028, 0.0, 27.793958], [16.025107, 1.5115, 18.591138], [19.454918, 1.5115, 23.187965], [8.217218, 1.5115, 27.784792], [10.197913, 0.0, 15.77974], [13.627724, 0.0, 20.376567], [17.057535, 0.0, 24.973394], [17.610764, 1.5115, 15.749217], [6.373064, 1.5115, 20.346044], [9.802875, 1.5115, 24.942871], [13.648497, 0.0, 16.868336], [17.078308, 0.0, 21.465163], [5.840608, 0.0, 26.06199], [6.371464, 1.5115, 16.860842], [9.801275, 1.5115, 21.457669], [13.231086, 1.5115, 26.054496]]}, "structure_after_relaxing_A": {"symbols": ["O", "O", "O", "O", "O", "O", "O", "O", "O", "O", "O", "O", "O", "O", "O", "O", "O", "O", "O", "O", "O", "O", "O", "O", "O", "O", "O", "O", "O", "O", "O", "O", "O", "O", "O", "O", "Al", "Al", "Al", "Ga", "Ga", "Ga", "Ga", "Ga", "Ga", "Ga", "Ga", "Ga", "Ga", "Ga", "Ga", "Ga", "Ga", "Ga", "Ga", "Ga", "Ga", "Ga", "Ga", "Ga", "O", "O", "O", "O", "O", "O", "O", "O", "O", "O", "O", "O", "O", "O", "O", "O", "O", "O", "O", "O", "O", "O", "O", "O", "O", "O", "O", "O", "O", "O", "O", "O", "O", "O", "O", "O", "Al", "Al", "Al", "Al", "Al", "Al", "Al", "Al", "Al", "Ga", "Ga", "Ga", "Ga", "Ga", "Ga", "Ga", "Ga", "Ga", "Ga", "Ga", "Ga", "Ga", "Ga", "Ga"], "cell": [[14.667511, 0.0, 0.0], [0.0, 3.023, 0.0], [5.877017, 0.0, 27.801477]], "positions": [[3.36433, 0.0, 0.99932], [6.766791, 0.0, 5.662946], [10.178939, 0.0, 10.343626], [10.550541, 1.5115, 1.030574], [14.020438, 1.5115, 5.697474], [2.773693, 1.5115, 10.3662], [12.985742, 0.0, 1.048818], [1.766935, 0.0, 5.696538], [5.186624, 0.0, 10.367103], [5.684931, 1.5115, 0.97314], [9.071059, 1.5115, 5.636144], [12.489592, 1.5115, 10.303344], [8.209071, 0.0, 1.218059], [11.573979, 0.0, 5.911043], [14.993776, 0.0, 10.581648], [0.864876, 1.5115, 1.232073], [4.292861, 1.5115, 5.895742], [7.708154, 1.5115, 10.556572], [9.85061, 0.0, 3.486381], [13.267011, 0.0, 8.14911], [16.692794, 0.0, 12.812992], [2.583637, 1.5115, 3.432743], [6.004225, 1.5115, 8.103692], [9.367939, 1.5115, 12.793909], [5.115961, 0.0, 3.630341], [8.535278, 0.0, 8.295507], [11.919851, 0.0, 12.961061], [12.383694, 1.5115, 3.644652], [15.804243, 1.5115, 8.3156], [4.584368, 1.5115, 12.962254], [14.795638, 0.0, 3.663627], [3.549481, 0.0, 8.332065], [7.018762, 0.0, 12.997107], [7.516047, 1.5115, 3.663128], [10.928796, 1.5115, 8.342698], [14.333277, 1.5115, 13.008074], [5.033209, 0.0, 0.020407], [8.428721, 0.0, 4.678743], [11.845845, 0.0, 9.352661], [12.303057, 1.5115, 0.046858], [1.097467, 1.5115, 4.689787], [4.517026, 1.5115, 9.359141], [13.04624, 0.0, 4.665296], [16.465893, 0.0, 9.335295], [5.260527, 0.0, 13.97632], [5.774083, 1.5115, 4.650101], [9.190842, 1.5115, 9.323938], [12.588288, 1.5115, 13.982602], [14.656669, 0.0, 1.806402], [3.422493, 0.0, 6.473749], [6.843948, 0.0, 11.141458], [7.327669, 1.5115, 1.79625], [10.70011, 1.5115, 6.481936], [14.117668, 1.5115, 11.145704], [3.453353, 0.0, 2.862972], [6.870824, 0.0, 7.525859], [10.244247, 0.0, 12.210959], [10.709002, 1.5115, 2.892999], [14.131057, 1.5115, 7.562096], [2.895739, 1.5115, 12.229318], [13.587317, 0.0, 14.996114], [17.032507, 0.0, 19.599246], [5.801701, 0.0, 24.185592], [6.273692, 1.5115, 14.986068], [9.64951, 1.5115, 19.587263], [13.077339, 1.5115, 24.185764], [8.585101, 0.0, 14.94583], [11.979023, 0.0, 19.569554], [15.407908, 0.0, 24.166548], [15.917063, 1.5115, 14.952631], [4.713469, 1.5115, 19.557396], [8.143057, 1.5115, 24.156382], [3.77756, 0.0, 15.20605], [7.264127, 0.0, 19.780925], [10.692366, 0.0, 24.377039], [11.102674, 1.5115, 15.219211], [14.519767, 1.5115, 19.821212], [17.953136, 1.5115, 24.429224], [5.480983, 0.0, 17.416213], [8.913277, 0.0, 22.022083], [12.332749, 0.0, 26.624496], [12.761979, 1.5115, 17.434828], [16.189458, 1.5115, 22.030636], [19.6768, 1.5115, 26.60775], [15.337147, 0.0, 17.58591], [18.765952, 0.0, 22.187113], [7.563553, 0.0, 26.789172], [8.039834, 1.5115, 17.644607], [11.467697, 1.5115, 22.241376], [14.862854, 1.5115, 26.866163], [10.369124, 0.0, 17.642302], [13.796321, 0.0, 22.240817], [17.172681, 0.0, 26.844048], [17.775534, 1.5115, 17.62366], [6.544186, 1.5115, 22.211384], [9.987023, 1.5115, 26.812803], [15.259652, 0.0, 14.009835], [4.046177, 0.0, 18.619582], [7.477263, 0.0, 23.212295], [7.932589, 1.5115, 13.99931], [11.315701, 1.5115, 18.625608], [14.744555, 1.5115, 23.223822], [8.697422, 0.0, 18.599748], [12.126217, 0.0, 23.197131], [15.509008, 0.0, 27.825373], [16.023437, 1.5115, 18.595244], [19.454918, 1.5115, 23.187965], [8.239121, 1.5115, 27.797525], [10.21465, 0.0, 15.776416], [13.627724, 0.0, 20.376567], [17.054323, 0.0, 24.977687], [17.562287, 1.5115, 15.764555], [6.373064, 1.5115, 20.346044], [9.803238, 1.5115, 24.948849], [13.64803, 0.0, 16.861385], [17.078308, 0.0, 21.465163], [5.887901, 0.0, 26.047084], [6.375279, 1.5115, 16.858041], [9.801275, 1.5115, 21.457669], [13.215325, 1.5115, 26.058364]]}}, "run_times": ["r²SCAN relaxation of a strained layer in the DFT code, 2 runs (20 atoms): 23 to 31 s each on 16 vCPUs (AMD EPYC).", "r²SCAN bands and permittivity of a strained layer in the DFT code, 2 runs (20 atoms): 127 to 170 s each on 16 vCPUs (AMD EPYC).", "r²SCAN, HSE06, dielectric-dependent hybrid and spin–orbit levels of a strained layer in the DFT code, 2 runs (20 atoms): 62 to 83 s each on 16 vCPUs (AMD EPYC).", "r²SCAN relaxation of the superlattice (120 atoms): 241 s on 16 vCPUs (AMD EPYC)."]}